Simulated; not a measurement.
{"formula": "LiAgMn2Cl6", "space_group": "R3", "property": "magnetocrystalline anisotropy and orbital moments", "method": {"name": "r²SCAN with spin–orbit coupling, in the projected form, by second variation, without the spins' canting", "program": "dft", "known_error": "On insulators with first-row d³ or high-spin d⁵ ions in our tests, it missed the measured anisotropy by up to 0.35 meV per magnetic atom. On eight of those in the DFT code, second variation missed by up to 0.13 meV, which was half of that crystal's measured value, and gave the wrong sign for one with a tiny anisotropy. r²SCAN has no unique form for spins that can tilt. On 60 random magnets with small cells, in the DFT code but with older PAW data and coarser k-meshes, the spin–orbit part in its multicollinear form, which we trust less, differed from the projected form's by a median of 21%, and had the other sign for 6."}, "notes": ["The anisotropy is for 0 K, and includes the dipolar energy. We haven't tested the orbital moments against measurements.", "The remaining notes are on the crystal's structure and ground state.", "In our tests on five chlorides and bromides, the gap in r²SCAN with a U was up to 1.5 eV too narrow.", "r²SCAN+U can choose the wrong magnetic order, or give one to a crystal that really has none."], "caution": "Some of these results are doubtful; see the notes after them.", "structure": {"cell": {"a": 6.528, "c": 17.573}, "sites": [["Li", "3a", 0, 0, 0], ["Ag", "3a", 0, 0, 0.4829], ["Mn", "3a", 0, 0, 0.1967], ["Mn", "3a", 0, 0, 0.6882], ["Cl", "9b", 0.0188, 0.6774, 0.2692], ["Cl", "9b", 0.0494, 0.3479, 0.7662]], "relaxed_in": "r²SCAN+U (U = 1.7 eV on Mn)", "starting_structure": "a calculated one from the Alexandria database"}, "values": {"anisotropy_constant_MJ_per_m3": -0.024, "anisotropy_energy_meV_per_magnetic_atom": -0.017, "easy_plane_at_right_angles_to": "c", "direction_is_clear_of_the_known_error": false, "orbital_moments_μB": {"spins along c": {"Mn1": 0.004, "Mn2": 0.004}, "spins along a": {"Mn1": 0.005, "Mn2": 0.005}}}, "ground_state": {"method": "r²SCAN+U", "program": "dft", "energy_above_hull_meV_per_atom": 21, "magnetic_order": "ferrimagnetic"}, "notes_on_the_results": {"notes": ["In the calculated order, spins are opposed in all of the Mn1–Mn2 pairs at 4.68 Å and in all at 4.87 Å. An element's sites are numbered as they come in the structure. The real crystal's pattern can be another.", "Spin–orbit coupling is added to the collinear state by second variation. In r²SCAN the spin moments within atomic spheres are Mn1 4.44, Mn2 −4.44 μB. This calculation leaves out the U, so its moments and gap differ from the ground state's. Without spin–orbit coupling, and on a rough k-mesh, the gap is about 3.6 eV.", "The spins come out lying in the plane at right angles to c. Along c they cost 0.0165 meV per magnetic atom more, so K = −0.0245 MJ/m³. K is less than semilocal functionals usually miss by in an insulator, so which direction is easier isn't settled.", "In meV per magnetic atom, the energy along a less that along c is made of −0.0105 from spin–orbit coupling in second variation and −0.0060 from the dipolar fields between the atoms (without a sample's shape). Half the change in each element's spin–orbit energy is Li +0.0000, Ag −0.0039, Mn −0.0043, Cl −0.0022. That splits what two elements cause together equally between them, and would add up to the first part if second order were exact.", "Orbital moments are means over a site's atoms, projected on orthogonalised (Löwdin) atomic orbitals, in second variation, and positive where parallel to the atom's spin.", "The dipolar part is summed over the spin density of the run without spin–orbit coupling. It leaves out each atom's field on itself, taking an atom to be all the points that lie nearest to it. With touching spheres as the atoms, it would be −0.0056 meV per magnetic atom, in place of −0.0060.", "In its projected form, r²SCAN sees the spin density only along the direction that is being tested, so a tilt of the spins away from that direction has no exchange field. Symmetry lets the spins cant when they lie along some of these directions. The projected form leaves out the energy of that canting, which can exceed the whole anisotropy, and reverse its sign. Second variation in the multicollinear form, which includes canting but can also give an ion a false anisotropy, above all one of spin ½, would make the whole energy along a less that along c −0.0173 meV per magnetic atom, in place of −0.0165.", "The finest k-mesh has 400 points, with a smearing of 0.05 eV. The directions are compared by their free energies at that smearing. The PAW data and the cutoff, of 528 eV, are the defaults of the DFT code.", "The remaining notes are on the crystal's structure and ground state.", "Its opposed Mn moments are equal, as in an antiferromagnet, and it counts as ferrimagnetic only because no symmetry relates their sites."]}, "run_times": {"this_property": ["r²SCAN single point (10 atoms, 50 k-points, spin-polarised): 14 s on 4 vCPUs (Intel Xeon).", "NumPy and SciPy, dipolar sum over the spin density: 9 s on 4 vCPUs (Intel Xeon).", "r²SCAN single point with force-theorem magnetic anisotropy, continued from the converged state, 3 runs (10 atoms, 50 k-points, spin-polarised): from 32 s to 1.9 min (400-point k-mesh for the non-self-consistent bands) on 4 vCPUs (Intel Xeon), summing to 4.1 min.", "Together these used 18 vCPU-minutes."]}}